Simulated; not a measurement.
{"formula": "Sc2PdPtSb2", "space_group": "Pm", "property": "effective masses", "method": {"name": "r²SCAN without spin–orbit coupling or phonons, as the bare bands' conductivity masses, averaged over each edge's carriers at 300 K", "program": "The DFT code and BoltzTraP2 26.3.1", "known_error": "In our tests against HSE06 with spin–orbit coupling, r²SCAN's mean masses were 8% off for the electrons of 12 semiconductors and 13% off for the holes of nine, which were mostly too light."}, "notes": ["A carrier's mass is the harmonic mean over directions.", "The distance to the next band is the least at one k-point, among the states within 0.1 eV of the edge.", "Spin–orbit coupling on its heavy atoms can change the masses markedly.", "Coordinates of k are in the reciprocal axes of the conventional cell.", "The remaining notes are on the crystal's structure and ground state.", "With spin–orbit coupling a gap in r²SCAN is usually too narrow, so it needn't be nearer the real one than the gap without."], "caution": "The crystal's structure or ground state is in some doubt; see the notes after the results.", "values": {"electron_mass_mₑ": 1.0, "electron_masses_by_direction_mₑ": {"at 15° from the normal to the bc plane": 0.72, "along b": 1.3, "at 15° from c": 1.4}, "electron_density_of_states_mass_mₑ": 1.1, "effective_density_of_conduction_states_at_300_K_per_cm3": 2.8e+19, "conduction_bottom_at": "zone-boundary point k = (0.5, 0.5, −0.5)", "distance_to_the_next_conduction_band_eV": 0.15, "hole_mass_mₑ": 0.36, "hole_masses_by_direction_mₑ": {"at 7° from c": 0.35, "at 7° from the normal to the bc plane": 0.36, "along b": 0.37}, "hole_density_of_states_mass_mₑ": 1.1, "effective_density_of_valence_states_at_300_K_per_cm3": 2.9e+19, "valence_top_at": "Γ", "distance_to_the_next_valence_band_eV": 0.0}, "structure": {"cell": {"a": 7.774, "b": 4.488, "c": 14.884, "beta": 100.02}, "sites": [["Sc", "1a", 0, 0, 0], ["Sc", "1a", 0.2497, 0, 0.749], ["Sc", "1a", 0.4991, 0, 0.4991], ["Sc", "1a", 0.7493, 0, 0.2492], ["Sc", "1b", 0.001, 0.5, 0.5], ["Sc", "1b", 0.2508, 0.5, 0.2495], ["Sc", "1b", 0.5007, 0.5, 1], ["Sc", "1b", 0.7507, 0.5, 0.7496], ["Pd", "1a", 0.0627, 0, 0.1878], ["Pd", "1a", 0.5629, 0, 0.6871], ["Pd", "1a", 0.8131, 0, 0.4369], ["Pd", "1b", 0.5629, 0.5, 0.1873], ["Pt", "1a", 0.3118, 0, 0.9362], ["Pt", "1b", 0.0626, 0.5, 0.6877], ["Pt", "1b", 0.3118, 0.5, 0.4368], ["Pt", "1b", 0.8131, 0.5, 0.9364], ["Sb", "1a", 0.1239, 0, 0.3742], ["Sb", "1a", 0.3751, 0, 0.125], ["Sb", "1a", 0.6248, 0, 0.8742], ["Sb", "1a", 0.874, 0, 0.624], ["Sb", "1b", 0.1256, 0.5, 0.8748], ["Sb", "1b", 0.3763, 0.5, 0.6248], ["Sb", "1b", 0.6262, 0.5, 0.3745], ["Sb", "1b", 0.8755, 0.5, 0.1252]], "relaxed_in": "r²SCAN", "starting_structure": "a calculated one from the Open Quantum Materials Database"}, "ground_state": {"method": "r²SCAN", "program": "dft", "energy_above_hull_meV_per_atom": 2, "magnetic_order": "none"}, "notes_on_the_results": {"notes": ["Three bands meet at the valence top, to within 5 meV.", "The remaining notes are on the crystal's structure and ground state.", "The ground state's band edges weren't searched for again with spin–orbit coupling, so its gap with that may be too wide.", "Without spin–orbit coupling, a narrow gap in r²SCAN of a compound of Sb, Te, Hg or Tl can be too wide as well as too narrow."]}, "run_times": {"this_property": ["r²SCAN single point with band energies, 6 runs (24 atoms, 60 k-points): from 37 s (bands at 39 k-points) to 3.5 min (bands at 320 k-points) on 16 vCPUs (AMD EPYC), summing to 14 min.", "BoltzTraP2, band interpolation and Boltzmann transport (24 atoms, 8 bands, 790 irreducible k-points): 29 s on 4 vCPUs (AMD EPYC).", "Together these used 3.8 vCPU-hours."]}}